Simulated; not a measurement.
{"fragment": "H2", "formula": "H2", "covered_by": "Si*, 24 in the cell, or 15.3 a nm²", "face": "IrSi(011)", "about": "Part of a network of reactions for the thermal atomic layer deposition of IrSi on itself. The slab was cut from the crystal at rev-vdW-DF2's lattice (a = 5.556, b = 3.295, c = 6.265 Å), and is 7.4 Å thick, with its lowest 50% of atoms held and Si outermost. In rev-vdW-DF2 it had the lowest surface energy, by only 1 to 3%, of 38 endings of 9 low-index faces that aren't polar, each in its smallest cell, at chemical potentials midway between those of the film's equilibria with its two neighbouring solids. In rev-vdW-DF2's tests of this slab with Cl, CO and an adatom, a finer k-mesh than the energies' moved an energy of adsorption by up to 0.03 eV (1.6%), and more held layers by 0.07 eV (4.1%), where the percentages are of those energies' mean size.", "method": "Plane-wave PAW DFT in our DFT code. rev-vdW-DF2 made the structures and vibrations, from starts that learned potentials proposed, and r²SCAN+rVV10, optB88-vdW and RPBE are single points on those structures. optB88-vdW is close kin to rev-vdW-DF2, so their agreement shows little. RPBE has no dispersion, so it binds large fragments too weakly, to the slab and to each other. A star marks what is adsorbed. Energies are electronic, with no zero-point energy unless they say so. PET-MAD ran with D3 dispersion. The slab is Ir48Si48, with its lowest 48 atoms held, in a cell of 1.57 nm² by 25 Å, with a dipole correction. Its k-mesh is 2×2 shifted for structures and 2×2 shifted for energies, which are extrapolated from a Gaussian smearing of 0.2 eV. Each energy had a search for lower electronic states. rev-vdW-DF2's also tested for a magnet, and the other methods have spin only where it found one. In a bond or a structure the slab's atoms are marked (s) and the layer's (l), and z is from the slab's highest atom under the layer alone. Atoms count as bonded within 1.22 times the sum of their covalent radii plus 0.1 Å, and hollows of different stacking aren't told apart. Wavenumbers are with the slab held still, so by the reduced mass the stretch of a bond to one of its atoms is too low, by up to about half where that atom is much the lighter. The layer is held still too, so the stretch of a heavy atom's bond to one of its light atoms can be several times too low. The layer serves as the surface. Its atoms stay near their places in the lowest arrangement found in which all touch the slab, and none of the slab's moves by over about 1.8 Å. Each energy is taken against that layer alone. Whatever the equation names is added to the whole layer. Whether such a layer would form, or last at a process's temperature, isn't tested here.", "the_layer_alone_in_rev-vdW-DF2": {"copies_by_their_bonds": {"Si to 2 Ir and 1 Si": 7, "Si to 1 Si": 7, "Si to 1 Ir and 1 Si": 6, "Si to 1 Ir and 2 Si": 3, "Si to 2 Ir": 1}, "contacts_of_bonding_length_between_copies": {"Si–Si": 36}}, "known_errors": ["Against 9 binding energies of H, O and small molecules on Ru, Rh and Ir, derived from measurements, the mean absolute error was 0.33 eV (29% of the mean size) in rev-vdW-DF2, 0.49 (43%) in r²SCAN+rVV10, 0.33 (29%) in optB88-vdW and 0.29 (25%) in RPBE. In rev-vdW-DF2, all of them were too strong. RPBE's error is mostly that of NH₃ and two alkanes, which it binds too weakly or not at all. In rev-vdW-DF2, 7 differences between them of over 0.2 eV (0.61 on average) were 25% off, and 100% had the right sign. So rev-vdW-DF2 missed our pass mark (0.2 eV and 25%, with differences under 50% off and 85% right in sign). Trends between faces are barely tested. No measured case had a halogen, a precursor or a large ligand, or was on Mo or a compound.", "That check is of clean faces. Among spectators only two values were checked, water's binding among O on Ru and CO's barrier to burning among O on Rh (with 0.44 of a layer, against the measured 0.5), and the mean absolute error was 0.18 eV (20% of the mean size) in rev-vdW-DF2, 0.33 (37%) in r²SCAN+rVV10, 0.18 (21%) in optB88-vdW and 0.27 (30%) in RPBE. These are too few for a pass.", "A lower arrangement may exist. A fragment that is no step's reactant has seldom had such a start.", "Of 161 random states and tops on covered faces, a search twice as long from another seed found one lower by over 0.1 eV for 29 (18%), by 1.12 eV at most, and only a higher one for 25. It found one for 1 of the 2 that had none.", "In 14 random cases with no spin in the narrower cells, VASP's r²SCAN+rVV10 gave the saddles' heights over their two ends within 0.008 eV of this program's on average (1.0% of their mean size), and 0.04 eV at worst."], "search": "The learned potential PET-MAD relaxed 40 starts, and then 16 changes to the lowest. The starts brought the free molecule down onto the layer, so a lower form may lie behind a barrier. Another learned potential relaxed the lowest again, with more starts. DFT relaxed 5 of the proposed structures.", "reaction": "H2(g) → H2*", "its_energy_eV": {"covered": {"rev-vdW-DF2": -0.08, "r²SCAN+rVV10": -0.07, "optB88-vdW": -0.09, "RPBE": 0.03, "range": "0.12 eV, of values near zero (0.02 eV without RPBE)", "signs": "too near zero to tell"}, "clean": {"rev-vdW-DF2": -0.06, "r²SCAN+rVV10": -0.07, "optB88-vdW": -0.07, "RPBE": 0.02}}, "rise_from_the_clean_face_eV": {"rev-vdW-DF2": -0.02, "r²SCAN+rVV10": 0.0, "optB88-vdW": -0.03, "RPBE": 0.01, "range": "0.04 eV, of values near zero (0.03 eV without RPBE)", "signs": "too near zero to tell"}, "in_rev-vdW-DF2": {"bonded": "no bond to the slab", "bonded_on_the_clean_face": "no bond to the slab", "bonds_to_the_slab_Å": "none, and the nearest contact is 3.48 Å", "own_bonds_Å": {"H1–H2": 0.75}, "bader_charge_e": -0.01, "bader_charges_e": {"H1": -0.01, "H2": -0.0}, "work_function_eV": {"the_layer_alone": 4.74, "with_it": 4.73}, "wavenumbers_cm-1": "83i 29 89 99 151 4257", "structure_Å": "H1 0.00 0.00 4.06; H2 -0.55 -0.43 4.35"}, "doubts": ["Some of these results are doubtful; see the notes after them."], "notes_on_the_results": {"doubts": ["H2* has an imaginary mode, of 83i cm⁻¹, so a lower structure may lie near.", "The layer itself may not last. In rev-vdW-DF2 a structure of it in which a copy rose out of contact with the slab lay 0.23 eV lower, and was set aside."]}, "run_times": ["a search for a fragment's layers with the learned potential PET-MAD (132 atoms): 5,184 s on 16 vCPUs (AMD EPYC).", "anneals by molecular dynamics, and relaxations with a learned potential, and not DFT (120 atoms): 86 s on one shared H100.", "relaxations with a learned potential, and not DFT, 2 runs (120 to 122 atoms): 2 to 4 s each on one shared H100.", "rev-vdW-DF2 relaxation of a slab in our DFT code, 10 runs (120 to 122 atoms): 141 to 757 s each on 16 vCPUs (AMD EPYC, Intel Xeon).", "rev-vdW-DF2 single point on a slab in our DFT code, with a search for lower electronic states, 4 runs (120 to 122 atoms): 84 to 463 s each on 16 vCPUs (AMD EPYC, Intel Xeon).", "a search for a fragment's poses with the learned potential PET-MAD (122 atoms): 182 s on 16 vCPUs (Intel Xeon).", "r²SCAN+rVV10 single point on a slab in our DFT code, with a search for lower electronic states, 2 runs (120 to 122 atoms): 218 to 224 s each on 16 vCPUs (AMD EPYC, Intel Xeon).", "optB88-vdW single point on a slab in our DFT code, with a search for lower electronic states, 2 runs (120 to 122 atoms): 53 to 55 s each on 16 vCPUs (AMD EPYC, Intel Xeon).", "RPBE single point on a slab in our DFT code, with a search for lower electronic states, 2 runs (120 to 122 atoms): 63 to 92 s each on 16 vCPUs (Intel Xeon).", "rev-vdW-DF2 force constants of an adsorbate by finite differences in our DFT code (122 atoms): 527 s on 16 vCPUs (AMD EPYC)."]}